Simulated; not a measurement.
{"formula": "CaPt3Si", "space_group": "I4mm", "property": "electric field gradients and quadrupole couplings", "method": {"name": "r²SCAN", "program": "dft", "known_error": "These runs use's own PAW data, which differ from the ground state's."}, "notes": ["The gradients are for atoms at rest. Vzz is the tensor's principal value of largest size. A coupling is the size of eQVzz/h, for the isotope's tabulated quadrupole moment Q (Stone, IAEA, INDC(NDS)-0833, 2021). A site's number counts its element's sites in the structure's order.", "Spin–orbit coupling is left out, which can move the gradients at and beside Pt. In our tests it moved some heavy elements' by next to nothing, and Bi's in Bi₂Se₃ by over half."], "caution": "Some of these results are doubtful; see the notes after them.", "values": {"sites": {"Ca": {"Vzz_1e21_V_per_m2": 1.75, "asymmetry": 0.0, "isotope": "43Ca", "quadrupole_coupling_size_MHz": 1.73, "highest_NQR_line_MHz": 0.37}, "Pt1": {"Vzz_1e21_V_per_m2": -19.6, "asymmetry": 0.0, "Vzz_axis": "along c (towards a neighbouring Si)"}, "Pt2": {"Vzz_1e21_V_per_m2": 19.1, "asymmetry": 0.2, "Vzz_axis": "along c"}, "Si": {"Vzz_1e21_V_per_m2": -4.19, "asymmetry": 0.0}}}, "structure": {"cell": {"a": 4.048, "c": 10.847}, "sites": [["Ca", "2a", 0, 0, 0], ["Pt", "2a", 0, 0, 0.4239], ["Pt", "4b", 0, 0.5, 0.2464], ["Si", "2a", 0, 0, 0.6312]], "relaxed_in": "r²SCAN", "starting_structure": "a guess, made by putting other elements into another crystal's structure, and relaxing or resizing it with learned potentials"}, "ground_state": {"method": "r²SCAN", "program": "dft", "energy_above_hull_meV_per_atom": 0, "magnetic_order": "none"}, "notes_on_the_results": {"notes": ["By Löwdin's projections in the DFT code, Pt1's d orbitals hold 9.10 electrons, and dxy + dx²−y² − (dxz + dyz)/2 − dz² is +0.23, with z along the axis of Vzz; Pt2's d orbitals hold 9.04 electrons, and dxy + dx²−y² − (dxz + dyz)/2 − dz² is −0.09, with z along the axis of Vzz. These counts move charge from anions to cations, so they compare only between sites with like neighbours, and to about 0.03 electron. A positive imbalance makes Vzz more positive, but uneven p orbitals, which aren't counted, often outweigh it.", "The gradient at Pt1 and Pt2 is what is left of large parts that cancel.", "At Ca and Si, a coarser mesh of k-points may change the gradient by up to a quarter, or by 0.04 × 10²¹ V/m² where it is small.", "We haven't compared a gradient at Pt1 and Pt2 with measurement, so the known error doesn't cover it."]}, "run_times": {"this_property": ["r²SCAN single point with electric field gradients (5 atoms, 4,608 k-points): 76 s on 4 vCPUs (Intel Xeon).", "r²SCAN single point with electric field gradients on a coarser k-mesh as a check (5 atoms, 2,048 k-points): 49 s on 4 vCPUs (Intel Xeon).", "r²SCAN single point (5 atoms, 972 k-points): 15 s on 4 vCPUs (AMD EPYC).", "Together these used 9.3 vCPU-minutes."]}}